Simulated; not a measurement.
{"step": "Ta(CH3)Cl* → Ta(CH3)* + Cl*", "face": "ε-TaN(10-11)", "about": "Part of a network of reactions for the thermal atomic layer deposition of TaN on itself. The slab was cut from the crystal at rev-vdW-DF2's lattice (a = 5.210, c = 2.913 Å), and is 9.2 Å thick, with its lowest 58% of atoms held and N outermost. In rev-vdW-DF2 it had the lowest surface energy of 12 endings with the film's own formula, of 4 low-index faces that aren't polar, each in its smallest cell. In rev-vdW-DF2's tests of this slab with Cl, CO and an adatom, a finer k-mesh than the energies' moved an energy of adsorption by up to 0.02 eV (0.7%), a wider cell (where the site was the same) by 0.006 eV (0.3%), and more held layers by 0.03 eV (1.1%), where the percentages are of those energies' mean size. Vibrations are taken on a rigid slab, so by the reduced mass the stretch of a bond to one of its N, other than H's, can be a quarter or more too low. The film is taken to be this form of the crystal, though it may grow in another, or be amorphous.", "method": "Plane-wave PAW DFT in our DFT code. rev-vdW-DF2 made the structures and vibrations, from starts that learned potentials proposed, and r²SCAN+rVV10, optB88-vdW and RPBE are single points on those structures. optB88-vdW is close kin to rev-vdW-DF2, so their agreement shows little, and RPBE has no dispersion, so it binds large fragments too weakly. A star marks what is adsorbed. Each fragment is alone in its cell on a clean face, where a film that grows is crowded and rough. Energies are electronic, with no zero-point energy unless they say so. The slab is Ta48N48, with its lowest 56 atoms held, in a cell of 1.12 nm² by 25 Å, with a dipole correction. Its k-mesh is 2×2 shifted for structures and 3×3 shifted for energies, which are extrapolated from a Gaussian smearing of 0.2 eV. Each energy had a search for lower electronic states. rev-vdW-DF2's also tested for a magnet, and the other methods have spin only where it found one. Wavenumbers are with the slab held still, so by the reduced mass the stretch of a bond to one of its atoms is too low, by up to about half where that atom is much the lighter. Reactants and products are each at their lowest found, and apart, from runs that aren't among those timed here. Atoms count as bonded within 1.22 times the sum of their covalent radii plus 0.1 Å, and hollows of different stacking aren't told apart.", "search": "The learned potential PET-MAD began 18 scans and 40 guesses with the bonds half made, and refined the lowest, which it also tried at 24 other places. Another learned potential climbed from 32 copies of the lowest tops. DFT tried 3 of the lowest paths, and a lower one may exist. Moves between sites and conformers are taken to be faster than the step. One calculator jumped between all these structures, which is the likely cause of any warning on its trajectory's energy.", "known_errors": ["Against 15 barriers of small molecules on Ru, Rh, Ir and NiAl, derived from measurements (three are those of functionals that match molecular beams, one of them RPBE), the mean absolute error was 0.41 eV (46% of the mean size) in rev-vdW-DF2, 0.50 (55%) in r²SCAN+rVV10, 0.35 (39%) in optB88-vdW and 0.16 (18%) in RPBE. On average rev-vdW-DF2 put the 7 from the gas 0.56 eV (77%) too low, the 5 splittings on the surface 0.29 eV (31%) too low and the 3 recombinations 0.28 eV (22%) too high. In rev-vdW-DF2, 29 differences between them of over 0.2 eV (0.87 on average) were 58% off, and 86% had the right sign. So rev-vdW-DF2 missed our pass mark (0.2 eV and 25%, with differences under 50% off and 85% right in sign). RPBE met it. Trends between faces are barely tested. No measured case had a halogen, a precursor or a large ligand, or was on Mo or a silicide.", "In all 26 whole reactions that were checked against tabulated enthalpies (of metal halides, carbonyls and RuO₄), all four methods put the way from the gaseous precursor to the film too far uphill, by a mean 1.6 to 1.9 eV a molecule (47% to 57% of the mean size). Their spread doesn't show this error, and how it's shared among the steps is unknown.", "A random 162 steps were searched again on PET-MAD alone, about three times as hard and from another seed. In rev-vdW-DF2 its top was over 0.1 eV lower (about 14% of a typical barrier) in 24, and that much higher in 11. Only 10 of the lower ones were converged saddles that lead to the products, and those were at most 0.5 eV lower.", "As a test of the program alone, VASP made r²SCAN+rVV10 single points on the same structures for 1099 steps of smaller fragments without spin. Its barriers differed from our DFT code's by a mean 0.004 eV (0.6% of their mean size), and by at most 0.03."], "outcome": "The top is a saddle that was converged on DFT's forces, with a negative curvature along its mode. DFT relaxations from its two sides gave the structures before and after it. Those could stop at 0.05 eV/Å, so either may be a shelf and no true minimum.", "top_above_the_reactants_eV": {"rev-vdW-DF2": 0.63, "r²SCAN+rVV10": 0.55, "optB88-vdW": 0.59, "RPBE": 0.67, "range": "0.12 eV, 20% of their mean size (0.08 eV without RPBE)"}, "reaction_energy_eV": {"rev-vdW-DF2": 0.15, "r²SCAN+rVV10": 0.07, "optB88-vdW": 0.09, "RPBE": 0.11, "range": "0.08 eV, 76% of their mean size (0.08 eV without RPBE)", "signs": "agree"}, "rates": {"about": "By transition-state theory, at kT/h over the highest in free energy of the top and the two sides, with no tunnelling, diffusion or count of equivalent paths. Where two fragments meet, a constant is per site, and is to be multiplied by both coverages. The adsorbate's atoms vibrate harmonically on a rigid slab, with imaginary modes and those under 50 cm⁻¹ raised to that, which understates the entropy of what is loosely bound.", "°C": [200, 300, 400], "forward": {"rev-vdW-DF2_zero_point_change_to_the_top_eV": -0.05, "rev-vdW-DF2_prefactor_over_the_top_at_300_°C_per_s": "2.9e+13", "log10_rate_constant_per_s": {"rev-vdW-DF2": [7.3, 8.4, 9.2], "r²SCAN+rVV10": [8.1, 9.1, 9.8], "optB88-vdW": [7.7, 8.8, 9.5], "RPBE": [6.7, 8.0, 8.9], "range": [1.4, 1.1, 0.9], "range_without_RPBE": [0.8, 0.7, 0.6]}}, "backward": {"rev-vdW-DF2_zero_point_change_to_the_top_eV": 0.0, "rev-vdW-DF2_prefactor_over_the_top_at_300_°C_per_s": "2.0e+12", "log10_rate_constant_per_s": {"rev-vdW-DF2": [7.2, 8.1, 8.7], "r²SCAN+rVV10": [7.2, 8.1, 8.7], "optB88-vdW": [7.0, 8.0, 8.6], "RPBE": [6.3, 7.4, 8.1], "range": [0.9, 0.7, 0.6], "range_without_RPBE": [0.2, 0.1, 0.1]}}}, "in_rev-vdW-DF2": {"apart": {"Ta(CH3)Cl*": "Ta to 2 N and 4 Ta; C to 1 Ta; H to 1 Ta", "Ta(CH3)*": "Ta to 2 N and 4 Ta", "Cl*": "Cl to 2 Ta"}, "along_the_path": {"before": {"eV_against_the_top_on_the_structures_mesh": -0.23, "parting_Ta1–Cl6_Å": 2.4, "bonded": "Ta to 2 N and 4 Ta; Cl to 1 Ta"}, "top": {"eV_against_the_top_on_the_structures_mesh": 0.0, "parting_Ta1–Cl6_Å": 3.06, "bonded": "Ta to 2 N and 4 Ta; Cl to 1 Ta"}, "after": {"eV_against_the_top_on_the_structures_mesh": -0.46, "parting_Ta1–Cl6_Å": 4.33, "bonded": "Ta to 2 N and 4 Ta; Cl to 2 Ta"}}, "at_the_top": {"bonds_to_the_slab_Å": {"Ta1–N(s)": [1.98, 2.07], "Ta1–Ta(s)": [2.84, 2.9, 3.07, 3.39], "Cl6–Ta(s)": [2.51]}, "own_bonds_Å": {"Ta1–C2": 2.17, "C2–H3": 1.1, "C2–H4": 1.11, "C2–H5": 1.1, "Ta1–Cl6": 3.06}, "bader_charge_e": 0.24, "bader_charges_e": {"Ta1": 1.41, "C2": -0.53, "H3": 0.01, "H4": -0.01, "H5": 0.01, "Cl6": -0.66}, "work_function_eV": {"clean": 4.28, "with_it": 4.38}, "d_band_centre_of_the_bonded_atoms_when_clean_eV": 0.95, "largest_move_of_a_slab_atom_Å": 0.21, "wavenumbers_cm-1": "55i 15 59 87 112 120 172 177 242 382 456 522 1127 1351 1367 2878 2958 2990", "structure_Å": "Ta1 0.00 0.00 0.99; C2 -0.04 0.25 3.14; H3 -0.72 1.02 3.54; H4 -0.36 -0.73 3.55; H5 0.97 0.47 3.55; Cl6 1.53 2.63 1.26; Ta(s) -1.69 0.26 -1.27; Ta(s) 0.18 2.85 -0.84; Ta(s) 0.29 -2.43 -0.85; N(s) 0.40 0.81 -0.87; Ta(s) 2.48 0.10 -0.51; N(s) -1.23 -1.33 0.18"}}, "run_times": ["a search for a fragment's poses with the learned potential PET-MAD (102 atoms): 731 s on 16 vCPUs (AMD EPYC).", "a search for a step's saddles with the learned potential PET-MAD (102 atoms): 883 s on 16 vCPUs (Intel Xeon).", "rev-vdW-DF2 search for a saddle and its ends in our DFT code, with the learned potential PET-MAD choosing the steps, 2 runs (102 atoms): 1,146 to 1,651 s each on 16 vCPUs (AMD EPYC, Intel Xeon).", "rev-vdW-DF2 relaxation of a slab in our DFT code (96 atoms): 72 s on 16 vCPUs (AMD EPYC).", "rev-vdW-DF2 single point on a slab in our DFT code, with a search for lower electronic states, 3 runs (96 to 102 atoms): 51 to 1,589 s each on 16 vCPUs (Intel Xeon).", "r²SCAN+rVV10 single point on a slab in our DFT code, with a search for lower electronic states, 2 runs (96 to 102 atoms): 514 to 611 s each on 16 vCPUs (Intel Xeon).", "optB88-vdW single point on a slab in our DFT code, with a search for lower electronic states, 2 runs (96 to 102 atoms): 78 to 144 s each on 16 vCPUs (AMD EPYC, Intel Xeon).", "RPBE single point on a slab in our DFT code, with a search for lower electronic states, 2 runs (96 to 102 atoms): 153 to 181 s each on 16 vCPUs (Intel Xeon).", "searches for saddles and their ends with a learned potential, and not DFT (102 atoms): 37 s on one shared H100.", "rev-vdW-DF2 force constants of an adsorbate by finite differences in our DFT code (102 atoms): 3,212 s on 16 vCPUs (Intel Xeon)."]}